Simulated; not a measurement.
{"formula": "Ca2Ni3PtGe4", "space_group": "P-4m2", "property": "magnetic ground state among collinear orders", "method": {"name": "r²SCAN", "program": "dft", "known_error": "On metals of V to Ni other than oxides and halides in our tests, it told rightly whether a magnet has a net moment or is an antiferromagnet in 82 of 96, made strong magnets' net moments 14% too large on average, and gave moments to 13 of 22 that have no magnetic order. Its competing phases and elements may have used any of our builds. Put on one zero, their energies agreed within 0.13 meV per atom in nine of ten, but about one magnetic run in fifty ended in another state."}, "notes": ["The moments are spins alone, and a site's is that within a sphere whose radius is about 0.4 of its atom's shortest bond.", "A label such as Ni1 counts that element's sites, in the structure's order.", "Moments that are too large can reverse the polarisation's sign, as they do in iron.", "In our tests r²SCAN made most magnetic metals' net moments too large, a few by over half. A weak moment can be several times too large, and even a large one may not be real."], "caution": "Some of these results are doubtful; see the notes after them.", "structure": {"cell": {"a": 4.082, "c": 9.972}, "sites": [["Ca", "2g", 0, 0.5, 0.2567], ["Ni", "1a", 0, 0, 0], ["Ni", "2g", 0, 0.5, 0.6238], ["Pt", "1b", 0.5, 0.5, 0], ["Ge", "1c", 0.5, 0.5, 0.5], ["Ge", "1d", 0, 0, 0.5], ["Ge", "2g", 0, 0.5, 0.8592]], "relaxed_in": "r²SCAN", "starting_structure": "a calculated one from the Alexandria database"}, "values": {"magnetic_order": "ferromagnetic", "kind_of_order_is_decided_in_this_method": true, "net_moment_μB_per_formula_unit": 0.56, "magnetisation_T": 0.04, "site_moments_μB": {"Ni1": 0.44, "Pt": 0.1}, "spin_polarisation_at_fermi_level_percent": -1, "list_of_orders": [{"order": "parallel spins", "energy_meV_per_magnetic_atom": 0}, {"order": "no moments", "energy_meV_per_magnetic_atom": 0.2}]}, "ground_state": {"method": "r²SCAN", "program": "dft", "energy_above_hull_meV_per_atom": 18}, "notes_on_the_results": {"notes": ["By their coarse meshes of k-points, the list's energies can be several meV off.", "The polarisation is averaged over about 0.1 eV, and is negative since it favours the minority spin.", "DFT often gives a metal weak moments that the real one lacks, so this one's may not be real.", "This is the lowest state found from eight collinear starts. The list's distances and energies, per magnetic atom, are from rougher runs with fewer k-points, on the structure relaxed from parallel spins. With the two compared states relaxed and with the full k-points, the best other state lies 14.2 meV per magnetic atom higher. The atoms that count as magnetic here are 1/3 of the Ni.", "Its bands and formation energy have no values with spin–orbit coupling, since the further runs for that didn't find the crystal's magnetic state again."]}}